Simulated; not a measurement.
{"formula": "Sr3Ir2O7", "space_group": "I4/mmm", "property": "optical response and colour of a metal", "method": {"name": "r²SCAN", "program": "dft", "known_error": "In our tests on 21 metals, its reflectance near 633 nm missed the measured one by 4 percentage points in the median, but by 19 to 28 in copper, TiN and AuAl₂, and in an earlier test by 38 in VN."}, "notes": ["The spectrum is that of independent particles, without local fields or spin–orbit coupling. The free electrons' damping isn't calculated, but taken as 0.1 eV. The transitions between bands are smeared by 0.1 eV, and their lifetimes, which would smooth peaks and dips, are left out.", "A reflectance is a flat surface's at normal incidence, and the colour is that of its mirror reflection in daylight. They and ε are means over polarisations. The film is free-standing and has that mean ε, and the sunlight is AM1.5G. The sphere is far smaller than the wavelength, and a value for a range is a mean over photon energy.", "These are the figures of the magnetic order that is given, and can change much with that order. The plasma energy and colour can be far off if the moments are false.", "The lowest plasmon is taken as the first energy at which ε₁ rises through zero with an ε₂ under 2, or under 5 if that zero is sharp. The strongest peak of energy loss can lie far higher.", "The remaining notes are on the crystal's structure and ground state.", "Without a U, r²SCAN can turn an insulating oxide or halide with moments into a metal.", "r²SCAN can give a metal moments that are too large, or that the real one lacks, and can choose the wrong order."], "caution": "The crystal's structure or ground state is in some doubt; see the notes after the results.", "values": {"unscreened_plasma_energy_of_free_electrons_eV": 2.82, "least_unscreened_plasma_energy_over_polarisations_eV": 0.19, "polarisation_of_plasmon_and_onset": "across c", "lowest_plasmon_eV": 1.48, "interband_onset_eV": null, "width_of_clear_window_above_plasmon_eV": 0.79, "reflectance_percent": {"450 nm": 17, "550 nm": 15, "633 nm": 11, "650 nm": 10}, "permittivity_at_633_nm": {"ε1": 3.9, "ε2": 0.52}, "interband_ε2": {"0.5 eV": 2.4, "0.75 eV": 3.4, "1 eV": 0.16, "1.25 eV": 0.14, "1.5 eV": 0.18, "2 eV": 0.42, "3 eV": 3.0, "5 eV": 2.2}, "colour_CIELAB": {"L*": 45, "a*": -6, "b*": -6, "C*": 9}, "sunlight_absorbed_by_an_opaque_piece_percent": 70, "daylight_through_a_10_nm_film_percent": 87, "width_of_hyperbolic_range_eV": 0.56, "absorption_of_a_small_sphere_in_water_um2_per_um3": {"400 to 700 nm": 5.1, "700 to 1350 nm": 18}, "mean_interband_ε2_from_800_to_2500_nm": 1.5}, "structure": {"cell": {"a": 3.925, "c": 20.625}, "sites": [["Sr", "2a", 0, 0, 0], ["Sr", "4e", 0, 0, 0.1849], ["Ir", "4e", 0, 0, 0.4005], ["O", "2b", 0, 0, 0.5], ["O", "4e", 0, 0, 0.3026], ["O", "8g", 0, 0.5, 0.0967]], "relaxed_in": "r²SCAN", "starting_structure": "a calculated one from the Materials Project"}, "ground_state": {"method": "r²SCAN", "program": "dft", "energy_above_hull_meV_per_atom": 66, "magnetic_order": "antiferromagnetic", "kind_of_order_is_decided_in_this_method": false}, "notes_on_the_results": {"notes": ["The free electrons' plasma energy is 2.82 eV (3.4 across c and 0.2 along c). The plasmon is given for light polarised across c, where the crystal conducts best. With the transitions between bands, the lowest plasmon lies at 1.48 eV, where that polarisation's ε₁ rises through zero and ε₂, with the free electrons' part, is 0.51. By axis, the lowest plasmons are: 1.48 eV across c and 0.84 eV along c.", "Up to 8 eV, the mean ε₂ of the transitions between bands has local peaks of 7.4 at 0.6 eV, 3.9 at 3.2 eV, 3.0 at 4.0 eV and 10 at 6.4 eV. For light polarised across c, the ε₂ of the transitions between bands is already over 1 at 0.3 eV, the lowest energy that is looked at, so no onset is given. But it falls under 1 higher up. Counting only energies below 5 eV, it stays there longest from 0.79 eV, and that stretch ends at 2.28 eV. It stays under 1 from the plasmon up to 2.28 eV, which is a clear window of 0.79 eV.", "At 633 nm, by axis, ε is 2.8 + 0.66i across c and 6.2 + 0.23i along c. Depending on the polarisation, it reflects 7% across c and 18% along c, a contrast of 11 points.", "Between 0.5 and 5 eV, a small sphere of it in water absorbs with its most prominent peak at 1.19 eV, where its cross-section for each volume is 106 μm² per μm³ and ε is −3.5 + 0.80i for the polarisation that absorbs most. The sphere's plasmon needs ε₁ near −3.5 and a small ε₂.", "From 0.86 eV to 1.42 eV the crystal is hyperbolic: ε₁ is negative for one polarisation and positive for another, and in both larger in size than ε₂. The loss matters least at 0.92 eV, where ε is −9.8 + 1.7i across c and 2.4 + 0.31i along c. Its lower end is set by the positive ε₁, and just beyond it ε is 0.46 + 0.93i along c. Its upper end is set by the negative ε₁, and just beyond it ε is −0.48 + 0.53i across c. The next widest such range is from 0.30 to 0.60 eV.", "The remaining notes are on the crystal's structure and ground state.", "The crystal's relaxation began in space group C2/m with 12 atoms in the primitive cell, and ended within 0.03 Å of the higher symmetry of space group I4/mmm.", "Another structure of this formula, one from the Materials Project in space group Ccce, lies 36 meV per atom below the crystal.", "The magnetic order is undecided, since the lowest states are too close to rank with confidence.", "Spin–orbit coupling takes the ground state's density of states at the Fermi level from 0.35 to 0.44 per eV per atom.", "The moments vanish in a run with spin–orbit coupling, so the magnetic order that is given may exist only without it."]}, "run_times": {"this_property": ["r²SCAN single point with independent-particle optics (12 atoms, 675 k-points, 130 bands, k·p interpolation between the k-points, spin-polarised): 78 s on 16 vCPUs (AMD EPYC)."]}}